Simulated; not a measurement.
{"formula": "CaLa2Cu", "space_group": "P4/mmm", "property": "relaxed structure and formation energy", "method": {"name": "r²SCAN", "program": "dft", "known_error": "On alloys and other crystals with few anions or none in our tests, it missed measured formation enthalpies by 0.05 eV per atom and volumes by 1.5% on average. Its competing phases and elements may have used any of our builds. Put on one zero, their energies agreed within 0.13 meV per atom in nine of ten, but about one magnetic run in fifty ended in another state."}, "notes": ["A learned potential took the relaxation's first steps, and DFT finished it. No distortion of lower symmetry was looked for, except any that an order of spins or orbitals brings, so the crystal may be unstable against one.", "The hull is built from a list of measured and predicted phases of these elements, in the same method. Most of those were relaxed by a learned potential and then loosely by DFT, which in a few left the potential's cell as it was.", "In our tests the cohesive energies of 22 transition metals missed by 0.4 eV per atom on average, and a compound carries its elements' errors in proportion.", "The states at the Fermi level are averaged over about 0.1 eV.", "The formation energy is relative to fcc Ca, double hcp La and fcc Cu.", "Our list of phases has no other structure of this formula, so none was compared."], "values": {"formation_energy_eV_per_atom": -0.033, "energy_above_hull_meV_per_atom": 53, "cohesive_energy_eV_per_atom": 3.49, "band_gap_eV": 0.0, "states_at_fermi_level_per_eV_per_atom": 0.89, "unenhanced_sommerfeld_coefficient_mJ_per_K2_per_mol_of_atoms": 2.09, "density_g_per_cm3": 4.78, "volume_Å3_per_atom": 33.1, "magnetic_order": "none", "dimensions_of_bonding": 3, "is_polar": false, "nearest_neighbours_Å": {"La–Cu": 3.1, "Ca–Ca": 3.76}, "neighbours": {"Ca": "4 Ca at 3.76 Å and 8 La at 4.08 Å", "La": "4 Cu at 3.10 Å, 5 La (1 at 3.18 and 4 at 3.76 Å) and 4 Ca at 4.08 Å", "Cu": "8 La at 3.10 Å [cube]"}, "shortest_distances_of_other_pairs_Å": {"Cu–Cu": 3.76}, "lowest_mixture_of_other_formulas": [{"formula": "La2Cu", "space_group": "Pnma", "share_of_atoms": 0.75, "formation_energy_eV_per_atom": -0.115, "structure_is_by_analogy": true}, {"formula": "Ca", "share_of_atoms": 0.25}], "energy_above_that_mixture_meV_per_atom": 53}, "structure": {"cell": {"a": 3.759, "c": 9.371}, "sites": [["Ca", "1a", 0, 0, 0], ["La", "2h", 0.5, 0.5, 0.3301], ["Cu", "1b", 0, 0, 0.5]], "relaxed_in": "r²SCAN", "before_relaxation": {"source": "a calculated one from the Alexandria database", "space_group": "P4/mmm", "cell": {"a": 3.766, "c": 9.173}, "sites": [["Ca", "1a", 0, 0, 0], ["La", "2h", 0.5, 0.5, 0.3234], ["Cu", "1b", 0, 0, 0.5]]}}, "notes_on_the_results": {"notes": ["No lower state came from starting with parallel or opposed spins."]}, "run_times": {"relaxation_and_ground_state": ["The learned potential PET-MAD, first guess at the structure, which DFT may not use (4 atoms): 19 s on 4 vCPUs (AMD EPYC).", "r²SCAN single point, 11 runs: from 7 s (4 atoms, 72 k-points, spin-polarised) to 50 s (8 atoms, 256 k-points, spin-polarised, light settings) on 4 vCPUs (AMD EPYC), summing to 3.3 min.", "r²SCAN single point (8 atoms, 256 k-points, spin-polarised, light settings): 18 s on 16 vCPUs (AMD EPYC).", "r²SCAN relaxation (4 atoms, 294 k-points, 6 steps): 19 s on 4 vCPUs (AMD EPYC).", "r²SCAN relaxation (4 atoms, 1,620 k-points, 5 steps): 14 s on 16 vCPUs (AMD EPYC).", "r²SCAN single point with band energies (4 atoms, 384 k-points, bands at 164 k-points): 10 s on 4 vCPUs (AMD EPYC).", "Together these used 25 vCPU-minutes."]}}